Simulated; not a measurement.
{"formula": "LiTb2FeO6", "space_group": "R-3", "property": "Mössbauer parameters", "of": {"nucleus": "57Fe"}, "method": {"name": "r²SCAN", "program": "our DFT code", "known_error": ""}, "notes": ["The parameters are for atoms at rest. Velocities are for the γ ray of 14.41 keV. They are calculated without the U, on the structure and in the magnetic order that r²SCAN+U gave. The splitting has the sign of eQVzz, for the excited level's tabulated quadrupole moment Q of +160 mb (Stone, IAEA, INDC(NDS)-0833, 2021).", "The isomer shift is against α-iron, at room temperature, from the density at the nucleus by a straight line that is fitted to the measured shifts of 37 sites. It puts iron(III) oxides about 0.1 mm/s too high, and high-spin iron(II) salts as much too low. A negative field opposes the moment. The field isn't given as a value for a crystal with a gap, or with O, S, F, Cl or Br, since in high-spin iron(III) salts the functional gives only about 55% of the measured one, and in high-spin iron(II) salts the orbital and dipolar parts, which are left out, can cancel most of it. Any hyperfine field from the 4f moments of Tb is left out.", "The gradients are those of the magnetic state, whose order, uneven filling of the orbitals or slight distortion can give a site a gradient or an asymmetry that the structure's symmetry forbids.", "The remaining notes are on the crystal's structure and ground state.", "Tb is calculated as trivalent, with its 4f electrons held in the core, so their moment and levels are left out. Its PAW file is pslibrary's, regenerated with an added f projector that was set by agreement with VASP.", "Tb's filled 4f level can really lie above the anions' bands, and narrow the gap greatly.", "In our tests on oxides, the gap in r²SCAN with a U missed measured ones by 0.5 eV on average, and was about as often too wide as too narrow.", "r²SCAN+U can choose the wrong magnetic order, or give one to a crystal that really has none."], "values": {"sites": {"Fe": {"isomer_shift_mm_per_s": -0.37, "quadrupole_splitting_mm_per_s": 0.08, "Vzz_1e21_V_per_m2": 0.5, "asymmetry": 0.15, "Vzz_axis": "along c", "contact_hyperfine_field_T": null, "spin_moment_in_atomic_sphere_μB": 2.39}}}, "structure": {"cell": {"a": 5.373, "c": 12.458}, "sites": [["Li", "3a", 0, 0, 0], ["Tb", "6c", 0, 0, 0.2516], ["Fe", "3b", 0, 0, 0.5], ["O", "18f", 0.0204, 0.4297, 0.2498]], "relaxed_in": "r²SCAN+U (U = 2.5 eV on Fe)", "starting_structure": "a guess, made by putting other elements into another crystal's structure, and relaxing or resizing it with learned potentials"}, "ground_state": {"method": "r²SCAN+U", "program": "our DFT code", "energy_above_hull_meV_per_atom": 41, "magnetic_order_without_4f_moments": "antiferromagnetic"}, "notes_on_the_results": {"notes": ["At Fe the calculation gives a contact hyperfine field of −12.1 T.", "By Löwdin's projections, Fe's d orbitals hold 5.91 electrons, and dxy + dx²−y² − (dxz + dyz)/2 − dz² is −0.02, with z along the axis of Vzz. These counts move charge from anions to cations, so they compare only between sites with like neighbours, and to about 0.03 electron. A positive imbalance makes Vzz more positive, but uneven p orbitals, which aren't counted, often outweigh it."]}, "run_times": {"this_property": ["Our DFT code, r²SCAN single point, 2 runs (20 atoms, spin-polarised): 5 s (48 k-points) and 29 s (192 k-points) on 16 vCPUs.", "Our DFT code, r²SCAN single point with electric field gradients (20 atoms, 192 k-points, spin-polarised): 11 s on 16 vCPUs (AMD EPYC).", "Our DFT code, r²SCAN single point (20 atoms, 192 k-points, spin-polarised): 36 s on 16 vCPUs (Intel Xeon).", "Together these used 22 vCPU-minutes."]}}